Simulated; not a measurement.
{"formula": "Ti4IrGa", "space_group": "C2/m", "property": "optical response and colour of a metal", "method": {"name": "r²SCAN", "program": "dft", "known_error": "In our tests on 21 metals, its reflectance near 633 nm missed the measured one by 4 percentage points in the median, but by 19 to 28 in copper, TiN and AuAl₂, and in an earlier test by 38 in VN."}, "notes": ["The spectrum is that of independent particles, without local fields or spin–orbit coupling. The free electrons' damping isn't calculated, but taken as 0.1 eV. The transitions between bands are smeared by 0.1 eV, and their lifetimes, which would smooth peaks and dips, are left out.", "A reflectance is a flat surface's at normal incidence, and the colour is that of its mirror reflection in daylight. They and ε are means over polarisations. The film is free-standing and has that mean ε, and the sunlight is AM1.5G. The sphere is far smaller than the wavelength, and a value for a range is a mean over photon energy. The dip is the lowest clear local minimum from 390 to 750 nm, and its place is only rough.", "The lowest plasmon is taken as the first energy at which ε₁ rises through zero with an ε₂ under 2, or under 5 if that zero is sharp. The strongest peak of energy loss can lie far higher. Over 8 eV ε₁ often grazes zero, so the plasmon can be many eV wide, and another zero could have counted. Its energy hasn't been tested against measurement."], "values": {"unscreened_plasma_energy_of_free_electrons_eV": 3.31, "least_unscreened_plasma_energy_over_polarisations_eV": 2.42, "polarisation_of_plasmon_and_onset": "in the direction in which the crystal conducts best", "lowest_plasmon_eV": 15.64, "interband_onset_eV": null, "reflectance_percent": {"450 nm": 51, "550 nm": 59, "633 nm": 58, "650 nm": 58}, "permittivity_at_633_nm": {"ε1": 2.5, "ε2": 29}, "dip_in_reflectance": {"wavelength_nm": 410, "reflectance_percent": 49}, "interband_ε2": {"0.5 eV": 33, "0.75 eV": 39, "1 eV": 41, "1.25 eV": 38, "1.5 eV": 36, "2 eV": 28, "3 eV": 16, "5 eV": 10}, "colour_CIELAB": {"L*": 81, "a*": -2, "b*": 7, "C*": 7}, "sunlight_absorbed_by_an_opaque_piece_percent": 42, "daylight_through_a_10_nm_film_percent": 17, "width_of_hyperbolic_range_eV": 0.0, "absorption_of_a_small_sphere_in_water_um2_per_um3": {"400 to 700 nm": 12, "700 to 1350 nm": 3.5}, "mean_interband_ε2_from_800_to_2500_nm": 38}, "structure": {"cell": {"a": 10.286, "b": 3.094, "c": 6.23, "beta": 107.56}, "sites": [["Ti", "4i", 0.3362, 0, 0.6735], ["Ti", "4i", 0.3388, 0, 0.1632], ["Ir", "2a", 0, 0, 0], ["Ga", "2c", 0, 0, 0.5]], "relaxed_in": "r²SCAN", "starting_structure": "a calculated one from the Alexandria database"}, "ground_state": {"method": "r²SCAN", "program": "dft", "energy_above_hull_meV_per_atom": 64, "magnetic_order": "none"}, "notes_on_the_results": {"notes": ["The free electrons' plasma energy is 3.31 eV (4.2 along b, 3.0 at 6° from c and 2.4 nearly perpendicular to the bc plane). The plasmon is given for light polarised in the direction in which the crystal conducts best. That polarisation's ε₁ first rises through zero at 0.73 eV, but with an ε₂ of 40 that is too damped to count as a plasmon. The lowest zero that is sharp, or has little loss, is the plasmon at 15.64 eV.", "Up to 8 eV, the mean ε₂ of the transitions between bands has a local peak of 41 at 1.0 eV. For light polarised in the direction in which the crystal conducts best, the ε₂ of the transitions between bands is already over 1 at 0.3 eV, the lowest energy that is looked at, so no onset is given. A clear window, in which it stays under 1 just above the plasmon, is looked for only where the plasmon lies under 5 eV.", "At 633 nm, by axis, ε is −5.1 + 30i at 9° from c, 5.5 + 27i nearly perpendicular to the bc plane and 7.1 + 29i along b. Depending on the polarisation, the reflectance runs from 56 to 63%, a contrast of 7 points.", "The absorption of a small sphere of it in water has no strong, clear peak between 0.5 and 5 eV, but rises to 52 μm² per μm³ by 5 eV. The sphere's plasmon needs ε₁ near −3.5 and a small ε₂.", "From 1.47 eV to 3.09 eV, ε₁ is negative for one polarisation and positive for another, and that is the widest of several such stretches. But to count as hyperbolic it has to be larger in size than ε₂ in both, and no such range is 0.05 eV wide. Within that stretch it comes nearest at 2.12 eV, where ε is −7.1 + 26i at 12° from c and 5.5 + 25i at 29° from a."]}, "run_times": {"this_property": ["r²SCAN single point with independent-particle optics (6 atoms, 800 k-points, 400-point k-mesh for the optics, 95 bands, k·p interpolation between the k-points): 1.7 min on 4 vCPUs (AMD EPYC)."]}}